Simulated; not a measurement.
{"formula": "CuP4N7", "space_group": "Pmn2_1", "property": "orbital make-up of the electronic states", "method": {"name": "r²SCAN, with Löwdin's projections of the states", "program": "our DFT code", "known_error": "In our tests on 61 crystals, our DFT code and VASP agreed within 0.05 eV on a centre and 1 point on a share nine times in ten, but another choice of orbitals often changes a share by 10 to 60% of itself, and typically moves a centre by 0.1 eV, or by 0.3 for an early metal's d and 0.7 for a metal's p."}, "notes": ["Our DFT code projects the states on free atoms' orbitals, made orthogonal by Löwdin's method, and our own script averages over energy, so counts and shares are approximate.", "A shell's centre is the mean energy of the middle 80% of its filled states, over all its element's atoms, and its marks are the means around their 10% and 90% points. Its count includes its share of the bonds, so a formally empty shell has one too.", "Energies are from the valence-band top, and states are counted down to −12 eV. A shell may have gaps between its marks, so its centre is a mean and needn't be a level. Weight in a distant band can pull a mark far out, and the centre too.", "The shares of the highest filled and the lowest empty state are means over any states that are degenerate with them. Those within 0.3 eV can differ, since a flatter band nearby can outweigh that state.", "The remaining notes are on the crystal's structure and ground state.", "The gap in r²SCAN is typically 20 to 30% too narrow, by our tests."], "caution": "Some of these results are doubtful; see the notes after them.", "structure": {"cell": {"a": 12.076, "b": 4.962, "c": 4.647}, "sites": [["Cu", "2a", 0, 0.1624, 0], ["P", "4b", 0.1197, 0.6686, 0.0815], ["P", "4b", 0.2491, 0.8242, 0.553], ["N", "2a", 0, 0.7665, 0.9732], ["N", "4b", 0.1384, 0.7311, 0.4125], ["N", "4b", 0.1413, 0.3553, 1.0002], ["N", "4b", 0.2179, 0.8693, 0.9096]], "relaxed_in": "r²SCAN", "starting_structure": "a calculated one from the Alexandria database"}, "values": {"filled_shells": {"Cu 3d": {"electrons_per_atom": 9.7, "centre_eV": -0.75, "lower_mark_eV": -3.0, "upper_mark_eV": -0.3}, "P 3p": {"electrons_per_atom": 1.4, "centre_eV": -8.26, "lower_mark_eV": -10.6, "upper_mark_eV": -3.9}, "N 2p": {"electrons_per_atom": 4.2, "centre_eV": -5.22, "lower_mark_eV": -9.7, "upper_mark_eV": -2.2}}, "shares_within_0.3_eV_of_the_valence_band_top_percent": {"Cu 3d": 74, "N 2p": 19, "P 3p": 2, "the rest": 5}, "shares_within_0.3_eV_of_the_conduction_band_bottom_percent": {"P 3p": 44, "N 2p": 12, "Cu 3d": 1, "the rest": 43}, "shares_of_the_highest_filled_state_percent": {"Cu 3d": 70, "N 2p": 23, "P 3p": 2, "the rest": 5}, "shares_of_the_lowest_empty_state_percent": {"P 3p": 47, "N 2p": 15, "the rest": 38}}, "ground_state": {"method": "r²SCAN", "program": "our DFT code", "energy_above_hull_meV_per_atom": 22, "magnetic_order": "none"}, "notes_on_the_results": {"notes": ["What a shell has below the lowest energy that is counted, as in the 2s bands of N, O and F, is left out, so its count can be short. That limit may run through a band here, so the marks and centres of P 3p may depend on it.", "The rest of the states lies in shells that aren't named, such as most elements' outer s, or in no orbital, as between the atoms. At the conduction-band bottom it is so large that the named shells are a poor description. Most metals' empty p shells aren't projected on, so their neighbours' counts and shares take in part of that weight."]}, "run_times": {"this_property": ["Our DFT code, r²SCAN single point with density of states (24 atoms, 90 k-points, 660-point k-mesh for the density of states): 49 s on 16 vCPUs (AMD EPYC)."]}}